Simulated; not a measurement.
{"formula": "SrIrO3", "space_group": "Pnma", "property": "surface energy and work function", "of": {"face": "(0 1 0)", "termination": "half a plane of Ir, with O at 0.30 Å beneath it as cut"}, "method": {"name": "r²SCAN on a slab", "program": "dft", "known_error": "In our r²SCAN tests on four faces of Fe and Ni, work functions were 0.25 to 1.0 eV too low, and Fe's mean surface energy matched measurement; other magnets' are untested."}, "notes": ["The slab was started in the crystal's magnetic order, and no other was tried at the face.", "The surface stress is rough: in our test on one face of a metal, it went from 0.8 to 1.9 N/m with the mesh and the thickness.", "The moments are sizes, for each element's outermost atoms, however deep those lie. Each is within a sphere whose radius is about 0.4 of its atom's shortest bond, so a change in that bond at the face changes the value by that alone.", "The cut leaves half of one plane on each side, and a face that ends in a whole plane can have very different values.", "The cut breaks 19.2 Ir–O (2.02 to 2.03 Å) and 12.8 Sr–O (2.74 Å) bonds per nm², for the two new faces together.", "The slab is bare and stoichiometric. A learned potential (PET-OMat) chose its cut and starting positions, from which r²SCAN relaxed it. A reconstruction may have been missed, and no other thickness was tried.", "The values leave out spin–orbit coupling.", "The remaining notes are on the crystal's structure and ground state.", "A real form can lie above another if it is made at high pressure or temperature. DFT can also misrank two forms, as r²SCAN puts rutile above anatase, and hcp Co above bcc.", "Without a U, r²SCAN can turn an insulating oxide or halide with moments into a metal.", "r²SCAN can give a metal moments that are too large, or that the real one lacks, and can choose the wrong order."], "caution": "Some of these results are doubtful; see the notes after them.", "values": {"surface_energy_J_per_m2": 1.3, "work_function_eV": 5.82, "tensile_surface_stress_averaged_over_directions_N_per_m": -1.0, "outer_atoms_move_out_from_slab_middle_A": {"Ir": -0.26}, "moment_within_spheres_of_topmost_atoms_μB": {"Ir": 0.31}, "their_moment_within_spheres_in_the_crystal_μB": {"Ir": 0.46}}, "measured": ["Measured on SrIrO3 (orthorhombic perovskite, Pnma): work function 5.3 eV (film, XPS secondary electron cut-off)."], "structure": {"cell": {"a": 5.593, "b": 7.883, "c": 5.581}, "sites": [["Sr", "4c", 0.0381, 0.25, 0.4932], ["Ir", "4a", 0, 0, 0], ["O", "4c", 0.4876, 0.25, 0.5751], ["O", "8d", 0.208, 0.5386, 0.7078]], "relaxed_in": "r²SCAN", "starting_structure": "a calculated one from the Materials Project", "slab": {"atoms": 40, "thickness_A": 15.8, "surface_cell": {"a": 5.58, "b": 5.59, "gamma": 90.0}}}, "ground_state": {"method": "r²SCAN", "program": "dft", "energy_above_hull_meV_per_atom": 50, "magnetic_order": "ferromagnetic"}, "notes_on_the_results": {"notes": ["Relaxing moves O atoms by up to 1.7 Å, so the values are of a face that has rearranged, and may no longer end as it was cut.", "Another cut of this face gives 1.28 J/m², as the mean of its two sides.", "The remaining notes are on the crystal's structure and ground state.", "The crystal lies 50 meV per atom above another structure of this formula, one built by analogy with a form of CaIrO₃, in space group Cmcm.", "The moments vanish in a run with spin–orbit coupling, so the magnetic order that is given may exist only without it."]}, "run_times": {"this_property": ["The learned potential PET-OMat, first guess at the structure, which DFT may not use (20 atoms): 10 s on 4 vCPUs (AMD EPYC).", "The learned potential PET-OMat, screening and relaxations of candidate slabs, 4 runs (at most 96 atoms): from 1.7 min (1 face) to 4.9 min (12 faces) on 16 vCPUs (Intel Xeon), summing to 10 min.", "r²SCAN relaxation in a fixed cell, 6 runs (40 atoms, spin-polarised, cell with vacuum): from 14 min (35 k-points, 7 steps) to 30 min (35 k-points, 15 steps) on 16 vCPUs (AMD EPYC), summing to 2.0 h.", "r²SCAN single point, 9 runs (spin-polarised): from 76 s (20 atoms, 840 k-points) to 6.6 min (40 atoms, 70 k-points, cell with vacuum) on 16 vCPUs (AMD EPYC), summing to 34 min.", "Together these used 44 vCPU-hours.", "These runs were for 6 cuts of its faces together."]}}